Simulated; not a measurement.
{"formula": "Ag9GaAl2", "space_group": "P4/mmm", "property": "Bader charges", "method": {"name": "r²SCAN, with Bader's analysis of the density", "program": "our DFT code", "known_error": "In our tests on over 100 crystals, our DFT code's and VASP's mean charges of an element differed by 0.01 e in the median, and by about 0.3 e at most, in perchlorates, where our DFT code's match a calculation with all the electrons."}, "notes": ["Sites are numbered by element in the order of the structure's list, and are given only where an element's atoms differ by 0.05 e or more.", "A Bader charge is not an oxidation state: in a salt it's usually smaller, and in an alloy it also counts how the atoms share the space.", "Our own script averages the atoms' charges, and gives any maximum of the density on a bond between two like atoms of a non-metal or metalloid to those atoms.", "Electrons between the atoms, as in an electride, count as an atom's unless the density has a maximum there."], "structure": {"cell": {"a": 4.079, "c": 12.069}, "sites": [["Ag", "1a", 0, 0, 0], ["Ag", "2e", 0, 0.5, 0.5], ["Ag", "2g", 0, 0, 0.3338], ["Ag", "4i", 0, 0.5, 0.1685], ["Ga", "1c", 0.5, 0.5, 0], ["Al", "2h", 0.5, 0.5, 0.3343]], "relaxed_in": "r²SCAN", "starting_structure": "a calculated one from the Alexandria database"}, "values": {"mean_charges_e": {"Ag": -0.25, "Ga": 0.25, "Al": 1.02}, "charges_of_unlike_sites_e": {"Ag1": -0.1, "Ag2": -0.35, "Ag3": -0.31, "Ag4": -0.22}, "mean_basin_volumes_Å3": {"Ag": 17.9, "Ga": 15.6, "Al": 11.9}}, "ground_state": {"method": "r²SCAN", "program": "our DFT code", "energy_above_hull_meV_per_atom": 49, "magnetic_order": "none"}, "run_times": {"this_property": ["Our DFT code, r²SCAN single point with Bader charges (12 atoms, 432 k-points): 30 s on 4 vCPUs (AMD EPYC)."]}}